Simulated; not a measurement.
{"formula": "Na4MgGe2Se6", "space_group": "C2", "property": "dielectric response", "method": {"name": "r²SCAN perturbation theory, at 0 K", "program": "dft", "known_error": "In our tests against measurements, in r²SCAN, electronic permittivities of main-group and closed-shell compounds were typically 4% too high (65 crystals), and static ones under 20 were 4% off (85, mostly measured at room temperature)."}, "notes": ["The indices and the reflectance, at normal incidence, hold well below the gap and above the vibrations, and the polarisability is by Clausius and Mossotti's relation. A single permittivity is a mean over directions, and the single index and the reflectance follow from the mean electronic permittivity. The principal indices are listed lowest first, and the birefringence is their spread.", "Tensors have x along a and y in the plane of a and b, and a Born tensor is that of the atom at its site's listed position, with a row for each direction of the field. An element's sites are numbered in the structure's order.", "The listed frequencies are harmonic, at Γ and transverse, with each degenerate set given once. Stability away from Γ wasn't calculated.", "The static permittivity is for a cell that keeps its shape, so it leaves out any part from a piezoelectric strain.", "The remaining notes are on the crystal's structure and ground state.", "The gap in r²SCAN is typically 20 to 30% too narrow, by our tests."], "caution": "Some of these results are doubtful; see the notes after them.", "structure": {"cell": {"a": 7.74, "b": 11.987, "c": 7.103, "beta": 106.85}, "sites": [["Na", "2a", 0, 0, 0], ["Na", "2a", 0, 0.3093, 0], ["Na", "2a", 0, 0.6753, 0], ["Na", "2b", 0, 0.8465, 0.5], ["Mg", "2b", 0, 0.485, 0.5], ["Ge", "4c", 0.1627, 0.1617, 0.5562], ["Se", "4c", 0.2255, 0.504, 0.2507], ["Se", "4c", 0.2292, 0.6507, 0.7207], ["Se", "4c", 0.2326, 0.3313, 0.7354]], "relaxed_in": "r²SCAN", "starting_structure": "a calculated one from the Materials Project"}, "values": {"static_permittivity": 10.7, "electronic_permittivity": 5.09, "ionic_permittivity": 5.58, "refractive_index": 2.26, "principal_refractive_indices": [2.181, 2.255, 2.328], "birefringence": 0.146, "reflectance_below_the_gap": 0.149, "electronic_polarisability_Å3_per_formula_unit": 43.4, "static_permittivity_tensor": [[11.1, 0, -0.64], [0, 11.2, 0], [-0.64, 0, 9.75]], "electronic_permittivity_tensor": [[5.06, 0, -0.08], [0, 5.42, 0], [-0.08, 0, 4.78]], "born_charges_e": [{"site": "Na1", "mean": 1.33, "tensor": [[1.17, 0, 0.03], [0, 1.2, 0], [0.11, 0, 1.61]]}, {"site": "Na2", "mean": 1.31, "tensor": [[1.0, 0, 0.04], [0, 1.33, 0], [0.08, 0, 1.61]]}, {"site": "Na3", "mean": 1.24, "tensor": [[1.38, 0, -0.05], [0, 0.72, 0], [-0.07, 0, 1.61]]}, {"site": "Na4", "mean": 1.05, "tensor": [[1.3, 0, 0.03], [0, 1.29, 0], [0, 0, 0.56]]}, {"site": "Mg", "mean": 2.21, "tensor": [[2.68, 0, 0.1], [0, 2.66, 0], [-0.09, 0, 1.3]]}, {"site": "Ge", "mean": 1.96, "tensor": [[1.8, -0.41, -0.22], [-0.32, 2.4, 0.25], [-0.2, -0.04, 1.68]]}, {"site": "Se1", "mean": -1.86, "tensor": [[-1.83, -0.45, -0.08], [-0.38, -2.12, -0.46], [0.04, -0.58, -1.63]]}, {"site": "Se2", "mean": -1.83, "tensor": [[-2.13, -0.23, 0.55], [-0.2, -1.58, -0.01], [0.38, -0.13, -1.79]]}, {"site": "Se3", "mean": -1.83, "tensor": [[-1.6, -0.1, -0.32], [0.11, -2.29, -0.38], [-0.24, -0.4, -1.6]]}], "infrared_active_frequencies_cm-1": [73, 73, 78, 81, 81, 89, 91, 97, 103, 105, 112, 112, 115, 115, 121, 125, 129, 135, 140, 143, 150, 151, 158, 159, 171, 175, 183, 189, 193, 195, 222, 275, 278, 280, 298, 321], "permittivity_that_each_adds": [0.0, 0.0, 0.02, 0.0, 0.01, 0.01, 0.06, 0.0, 0.42, 0.37, 0.14, 0.08, 0.36, 0.0, 0.64, 0.18, 0.05, 0.01, 0.03, 0.34, 0.31, 0.27, 0.32, 0.12, 0.32, 0.11, 0.31, 0.5, 0.05, 0.18, 0.08, 0.08, 0.09, 0.0, 0.12, 0.01], "other_optical_frequencies_cm-1": [], "highest_polar_longitudinal_frequency_cm-1": 323}, "ground_state": {"method": "r²SCAN", "program": "dft", "energy_above_hull_meV_per_atom": 0, "magnetic_order": "none"}, "notes_on_the_results": {"notes": ["The k-mesh may be coarse for the vibrations. It wasn't refined further, since a small error in their forces would change the static permittivity by under 4%.", "Of the 5.58 that the ions add to the mean permittivity, 0.64 comes from the vibration at 121 cm⁻¹ (kinetic energy 46% Se, 31% Na and 13% Ge) and 0.50 from that at 189 cm⁻¹ (70% Mg and 25% Se). The lowest vibration that adds 0.1 or more is at 103 cm⁻¹ (63% Na and 28% Se), and adds 0.42. The polar vibrations' mean frequency, weighted by what each adds and taken over inverse squares, is 137 cm⁻¹.", "The lowest optical vibration's kinetic energy is 88% Se, and the highest one's 86% Ge and 14% Se."]}, "run_times": {"this_property": ["r²SCAN DFPT Γ-point phonons, permittivity and Born charges with their ground state (13 atoms, 48 k-points, further k-points of its own for the field's response): 69 s on 16 vCPUs (AMD EPYC)."]}}